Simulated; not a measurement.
{"formula": "In5Ga4Sn", "space_group": "Cm", "property": "relaxed structure and formation energy", "method": {"name": "r²SCAN", "program": "dft", "known_error": "On alloys and other crystals with few anions or none in our tests, it missed measured formation enthalpies by 0.05 eV per atom and volumes by 1.5% on average. Its competing phases and elements may have used any of our builds. Put on one zero, their energies agreed within 0.13 meV per atom in nine of ten, but about one magnetic run in fifty ended in another state."}, "notes": ["DFT took every step of the relaxation. No distortion of lower symmetry was looked for, except any that an order of spins or orbitals brings, so the crystal may be unstable against one.", "The hull is built from a list of measured and predicted phases of these elements, in the same method. Most of those were relaxed by a learned potential and then loosely by DFT, which in a few left the potential's cell as it was.", "The states at the Fermi level are averaged over about 0.1 eV.", "A label such as In1 counts that element's sites, in the structure's order.", "The formation energy is relative to tetragonal In, α-Ga and grey Sn.", "Our list of phases has no other structure of this formula, so none was compared.", "r²SCAN puts grey tin, the reference for Sn, about 0.1 eV per atom too far below white tin, the metal (against the real difference in Mehl et al., arXiv:2010.07168). So a metal's formation energy can be about 0.1 eV too high for each Sn atom, as our fit to measured intermetallics also finds, with a wide scatter. That changes its energy above the hull only where elemental Sn is a competing phase."], "caution": "Some of these results are doubtful; see the notes after them.", "structure": {"cell": {"a": 13.861, "b": 3.601, "c": 11.57, "beta": 55.84}, "sites": [["In", "2a", 0, 0, 0], ["In", "2a", 0.1145, 0, 0.6822], ["In", "2a", 0.186, 0, 0.3823], ["In", "2a", 0.3986, 0, 0.7628], ["In", "2a", 0.5801, 0, 0.1744], ["Ga", "2a", 0.4898, 0, 0.4685], ["Ga", "2a", 0.6995, 0, 0.8546], ["Ga", "2a", 0.8164, 0, 0.5747], ["Ga", "2a", 0.8784, 0, 0.3095], ["Sn", "2a", 0.2931, 0, 0.0725]], "relaxed_in": "r²SCAN", "before_relaxation": {"source": "a calculated one from the Alexandria database", "space_group": "Cm", "cell": {"a": 10.439, "b": 4.208, "c": 10.937, "beta": 90.13}, "sites": [["In", "2a", 0, 0, 0], ["In", "2a", 0.0984, 0, 0.698], ["In", "2a", 0.197, 0, 0.4167], ["In", "2a", 0.3862, 0, 0.7999], ["In", "2a", 0.5858, 0, 0.2191], ["Ga", "2a", 0.4897, 0, 0.5098], ["Ga", "2a", 0.6977, 0, 0.9079], ["Ga", "2a", 0.8061, 0, 0.5981], ["Ga", "2a", 0.8953, 0, 0.3263], ["Sn", "2a", 0.2941, 0, 0.114]]}}, "values": {"formation_energy_eV_per_atom": 0.082, "energy_above_hull_meV_per_atom": 91, "cohesive_energy_eV_per_atom": 2.58, "band_gap_eV": 0.0, "states_at_fermi_level_per_eV_per_atom": 0.39, "unenhanced_sommerfeld_coefficient_mJ_per_K2_per_mol_of_atoms": 0.91, "density_g_per_cm3": 6.75, "volume_Å3_per_atom": 23.89, "magnetic_order": "none", "formation_energy_with_spin_orbit_eV_per_atom": 0.081, "band_gap_with_spin_orbit_eV": 0.0, "states_at_fermi_level_with_spin_orbit_per_eV_per_atom": 0.39, "dimensions_of_bonding": 3, "is_polar": true, "nearest_neighbours_Å": {"Ga–Ga": 2.68, "In–Ga": 2.89, "In–Sn": 3.01}, "neighbours": {"In1": "3 Ga (2 at 2.91 and 1 at 2.98 Å), 2 Sn at 3.08 Å and 5 In (1 at 3.08, 2 at 3.33 and 2 at 3.60 Å)", "In2": "4 Ga (2 at 2.95 and 2 at 3.35 Å) and 6 In (4 at 3.03 to 3.15 and 2 at 3.60 Å)", "In3": "4 Ga (2 at 2.92 and 2 at 2.93 Å), 1 Sn at 3.01 Å and 3 In (1 at 3.03 and 2 at 3.60 Å)", "In4": "3 Ga (1 at 2.89 and 2 at 2.95 Å), 1 Sn at 3.02 Å and 4 In (2 at 3.15 and 2 at 3.60 Å) [2 more Ga at 3.47 Å]", "In5": "4 Ga (1 at 2.89, 2 at 2.93 and 1 at 3.09 Å), 2 Sn at 3.07 Å and 4 In (2 at 3.33 and 2 at 3.60 Å)", "Ga1": "2 Ga at 2.69 Å and 4 In (2 at 2.89 and 2 at 2.93 Å)", "Ga2": "1 Ga at 2.69 Å and 7 In at 2.91 to 3.35 Å", "Ga3": "4 Ga (1 at 2.68 and 3 at 2.69 Å) and 2 In at 2.95 Å", "Ga4": "1 Ga at 2.68 Å and 5 In (2 at 2.92, 2 at 2.93 and 1 at 2.98 Å)", "Sn": "6 In at 3.01 to 3.08 Å and 2 Sn at 3.60 Å"}, "shortest_distances_of_other_pairs_Å": {"Ga–Sn": 3.87}, "lowest_mixture_of_other_formulas": [{"formula": "In", "space_group": "Cmce", "share_of_atoms": 0.5, "formation_energy_eV_per_atom": -0.019, "lies_below_the_elements_reference": true, "structure_is_by_analogy": true}, {"formula": "Ga", "share_of_atoms": 0.4}, {"formula": "Sn", "share_of_atoms": 0.1}], "energy_above_that_mixture_meV_per_atom": 91}, "notes_on_the_results": {"notes": ["The values with spin–orbit coupling rest on a further run, with no atom moved. All the others leave it out. The coupling's change in the states at the Fermi level is only rough, above all near a band's edge, since its tetrahedra aren't corrected for the bands' curvature.", "The crystal's relaxation moved far from the starting structure.", "Started from a learned potential's guess instead, DFT relaxes the crystal into another form, which isn't clearly lower.", "No moments survive from a start with parallel spins."]}, "run_times": {"relaxation_and_ground_state": ["The learned potential PET-MAD, first guess at the structure, which DFT may not use (10 atoms): 11 s on 4 vCPUs (AMD EPYC).", "r²SCAN single point, 4 runs (10 atoms): from 15 s (144 k-points, light settings) to 27 s (48 k-points, spin-polarised) on 4 vCPUs (AMD EPYC), summing to 83 s.", "r²SCAN single point, 4 runs (10 atoms): from 12 s (144 k-points, spin-polarised, light settings) to 18 s (384 k-points) on 16 vCPUs (AMD EPYC), summing to 62 s.", "r²SCAN relaxation, 9 runs (10 atoms): from 10 s (80 k-points, 6 steps) to 2.7 min (384 k-points, 30 steps) on 16 vCPUs (AMD EPYC), summing to 7.4 min.", "r²SCAN single point with band energies (10 atoms, 225 k-points, bands at 239 k-points): 21 s on 16 vCPUs (AMD EPYC).", "r²SCAN single point with density of states (10 atoms, 108 k-points, 864-point k-mesh for the density of states): 12 s on 16 vCPUs (AMD EPYC).", "r²SCAN+SOC single point with density of states (10 atoms, 108 k-points, 864-point k-mesh for the density of states): 74 s on 16 vCPUs (AMD EPYC).", "Together these used 2.8 vCPU-hours."]}}